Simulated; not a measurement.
{"step": "CH2NH* → CH2* + NH*", "face": "Mo(110)", "about": "Part of a network of reactions for the thermal atomic layer deposition of Mo on itself. The slab was cut from the crystal at rev-vdW-DF2's lattice (a = 3.149 Å), and is 6.7 Å thick, with its lowest 50% of atoms held. In rev-vdW-DF2's tests of this slab with Cl, CO and an adatom, a finer k-mesh than the energies' moved an energy of adsorption by up to 0.03 eV (1.5%), a wider cell (where the site was the same) by 0.02 eV (0.8%), and more held layers by 0.02 eV (0.9%), where the percentages are of those energies' mean size. ", "method": "Plane-wave PAW DFT in our DFT code. rev-vdW-DF2 made the structures and vibrations, from starts that learned potentials proposed, and r²SCAN+rVV10, optB88-vdW and RPBE are single points on those structures. optB88-vdW is close kin to rev-vdW-DF2, so their agreement shows little, and RPBE has no dispersion, so it binds large fragments too weakly. A star marks what is adsorbed. Each fragment is alone in its cell on a clean face, where a film that grows is crowded and rough. Energies are electronic, with no zero-point energy unless they say so. The slab is Mo64, with its lowest 32 atoms held, in a cell of 1.12 nm² by 22.5 Å, with a dipole correction. Its k-mesh is 2×2 shifted for structures and 3×3 for energies, which are extrapolated from a Gaussian smearing of 0.2 eV. Each energy had a search for lower electronic states. rev-vdW-DF2's also tested for a magnet, and the other methods have spin only where it found one. Wavenumbers are with the slab held still, so by the reduced mass the stretch of a bond to one of its atoms is too low, by up to about half where that atom is much the lighter. Reactants and products are each at their lowest found, and apart, from runs that aren't among those timed here. Free molecules and solids were relaxed in rev-vdW-DF2 too, in cells and meshes of their own, and each method has one cutoff for them and the slab. Atoms count as bonded within 1.22 times the sum of their covalent radii plus 0.1 Å, and hollows of different stacking aren't told apart.", "search": "The learned potential PET-MAD began 18 scans and 40 guesses with the bonds half made, and refined the lowest, which it also tried at 24 other places. DFT tried 3 of the lowest paths, and a lower one may exist. Moves between sites and conformers are taken to be faster than the step. One calculator jumped between all these structures, which is the likely cause of any warning on its trajectory's energy.", "known_errors": ["Against 15 barriers of small molecules on Ru, Rh, Ir and NiAl, derived from measurements (three are those of functionals that match molecular beams, one of them RPBE), the mean absolute error was 0.41 eV (46% of the mean size) in rev-vdW-DF2, 0.50 (55%) in r²SCAN+rVV10, 0.35 (39%) in optB88-vdW and 0.16 (18%) in RPBE. On average rev-vdW-DF2 put the 7 from the gas 0.56 eV (77%) too low, the 5 splittings on the surface 0.29 eV (31%) too low and the 3 recombinations 0.28 eV (22%) too high. In rev-vdW-DF2, 29 differences between them of over 0.2 eV (0.87 on average) were 58% off, and 86% had the right sign. So rev-vdW-DF2 missed our pass mark (0.2 eV and 25%, with differences under 50% off and 85% right in sign). RPBE met it. Trends between faces are barely tested. No measured case had a halogen, a precursor or a large ligand, or was on Mo or a silicide.", "A random 162 steps were searched again on PET-MAD alone, about three times as hard and from another seed. In rev-vdW-DF2 its top was over 0.1 eV lower (about 14% of a typical barrier) in 24, and that much higher in 11. Only 10 of the lower ones were converged saddles that lead to the products, and those were at most 0.5 eV lower.", "As a test of the program alone, VASP made r²SCAN+rVV10 single points on the same structures for 1099 steps of smaller fragments without spin. Its barriers differed from our DFT code's by a mean 0.004 eV (0.6% of their mean size), and by at most 0.03."], "outcome": "The top is a saddle that was converged on DFT's forces, with a negative curvature along its mode. DFT relaxations from its two sides gave the structures before and after it. Those could stop at 0.05 eV/Å, so either may be a shelf and no true minimum.", "top_above_the_reactants_eV": {"rev-vdW-DF2": 0.73, "r²SCAN+rVV10": 0.76, "optB88-vdW": 0.71, "RPBE": 0.77, "range": "0.06 eV, 8% of their mean size (0.05 eV without RPBE)"}, "top_above_the_free_molecule_eV": {"rev-vdW-DF2": -1.93, "r²SCAN+rVV10": -2.16, "optB88-vdW": -1.85, "RPBE": -1.0, "range": "1.16 eV, 67% of their mean size (0.31 eV without RPBE)", "signs": "agree"}, "reaction_energy_eV": {"rev-vdW-DF2": -0.95, "r²SCAN+rVV10": -1.09, "optB88-vdW": -0.97, "RPBE": -0.94, "range": "0.15 eV, 15% of their mean size (0.14 eV without RPBE)", "signs": "agree"}, "rates": {"about": "By transition-state theory, at kT/h over the highest in free energy of the top and the two sides, with no tunnelling, diffusion or count of equivalent paths. Where two fragments meet, a constant is per site, and is to be multiplied by both coverages. The adsorbate's atoms vibrate harmonically on a rigid slab, with imaginary modes and those under 50 cm⁻¹ raised to that, which understates the entropy of what is loosely bound.", "°C": [200, 300, 400], "forward": {"rev-vdW-DF2_zero_point_change_to_the_top_eV": -0.09, "rev-vdW-DF2_prefactor_over_the_top_at_300_°C_per_s": "9.9e+12", "log10_rate_constant_per_s": {"rev-vdW-DF2": [6.1, 7.4, 8.3], "r²SCAN+rVV10": [5.8, 7.1, 8.1], "optB88-vdW": [6.3, 7.5, 8.4], "RPBE": [5.7, 7.1, 8.0], "range": [0.6, 0.4, 0.4], "range_without_RPBE": [0.5, 0.4, 0.3]}}, "backward": {"rev-vdW-DF2_zero_point_change_to_the_top_eV": 0.04, "rev-vdW-DF2_prefactor_over_the_top_at_300_°C_per_s": "1.8e+12", "log10_rate_constant_per_s": {"rev-vdW-DF2": [-6.2, -3.0, -0.7], "r²SCAN+rVV10": [-7.8, -4.4, -1.9], "optB88-vdW": [-6.1, -2.9, -0.7], "RPBE": [-6.4, -3.2, -0.9], "range": [1.7, 1.5, 1.2], "range_without_RPBE": [1.7, 1.5, 1.2]}}, "from_the_gas": {"about": "Of an ideal gas that is trapped at every collision, and then either leaves or takes this step, on 15 sites a nm².", "collisions_per_site_and_s_at_10_Pa": [15000.0, 14000.0, 13000.0], "log10_chance_per_collision": {"rev-vdW-DF2": [0.0, 0.0, 0.0], "r²SCAN+rVV10": [0.0, 0.0, 0.0], "optB88-vdW": [0.0, 0.0, 0.0], "RPBE": [0.0, 0.0, 0.0], "range": [0.0, 0.0, 0.0], "range_without_RPBE": [0.0, 0.0, 0.0]}}}, "in_rev-vdW-DF2": {"apart": {"CH2NH*": "C to 3 Mo; H to 1 Mo; N to 2 Mo", "CH2*": "C to 3 Mo; H to 1 Mo", "NH*": "N to 3 Mo"}, "along_the_path": {"before": {"eV_against_the_top_on_the_structures_mesh": -0.74, "parting_C1–N4_Å": 1.45, "bonded": "C to 3 Mo; H to 1 Mo; N to 2 Mo"}, "top": {"eV_against_the_top_on_the_structures_mesh": 0.0, "parting_C1–N4_Å": 1.96, "bonded": "C to 2 Mo; H to 1 Mo; N to 3 Mo"}, "after": {"eV_against_the_top_on_the_structures_mesh": -1.67, "parting_C1–N4_Å": 3.33, "bonded": "C to 4 Mo; H to 1 Mo; N to 3 Mo"}}, "at_the_top": {"bonds_to_the_slab_Å": {"C1–Mo(s)": [2.08, 2.29], "H3–Mo(s)": [2.05], "N4–Mo(s)": [2.12, 2.14, 2.29]}, "own_bonds_Å": {"C1–H2": 1.1, "C1–H3": 1.14, "N4–H5": 1.03}, "bader_charge_e": -1.14, "bader_charges_e": {"C1": -0.44, "H2": 0.08, "H3": 0.01, "N4": -1.16, "H5": 0.38}, "work_function_eV": {"clean": 4.84, "with_it": 4.35}, "d_band_centre_of_the_bonded_atoms_when_clean_eV": -0.21, "largest_move_of_a_slab_atom_Å": 0.11, "wavenumbers_cm-1": "523i 220 263 336 461 522 523 628 665 826 916 1399 2508 2990 3363", "structure_Å": "C1 0.00 0.00 1.72; H2 0.15 0.52 2.69; H3 0.05 -1.11 1.99; N4 -1.94 0.16 1.45; H5 -2.18 0.29 2.44; Mo(s) 0.59 -1.44 0.05; Mo(s) -0.43 1.20 0.08; Mo(s) -2.23 -1.41 0.07; Mo(s) -3.16 1.23 0.05"}}, "notes": ["No barrier was sought between the gas and its adsorbed state."], "run_times": ["a search for a fragment's poses with the learned potential PET-MAD (69 atoms): 84 s on 16 vCPUs (AMD EPYC).", "a search for a step's saddles with the learned potential PET-MAD (69 atoms): 368 s on 16 vCPUs (AMD EPYC).", "rev-vdW-DF2 search for a saddle and its ends in our DFT code, with the learned potential PET-MAD choosing the steps (69 atoms): 584 s on 16 vCPUs (AMD EPYC).", "rev-vdW-DF2 relaxation of a slab in our DFT code (64 atoms): 29 s on 16 vCPUs (AMD EPYC).", "rev-vdW-DF2 single point on a slab in our DFT code, with a search for lower electronic states, 3 runs (64 to 69 atoms): 19 to 242 s each on 16 vCPUs (AMD EPYC).", "r²SCAN+rVV10 single point on a slab in our DFT code, with a search for lower electronic states, 2 runs (64 to 69 atoms): 113 to 123 s each on 16 vCPUs (AMD EPYC).", "optB88-vdW single point on a slab in our DFT code, with a search for lower electronic states, 2 runs (64 to 69 atoms): 37 to 46 s each on 16 vCPUs (AMD EPYC).", "RPBE single point on a slab in our DFT code, with a search for lower electronic states, 2 runs (64 to 69 atoms): 31 to 32 s each on 16 vCPUs (AMD EPYC).", "rev-vdW-DF2 force constants of an adsorbate by finite differences in our DFT code (69 atoms): 295 s on 16 vCPUs (AMD EPYC)."]}